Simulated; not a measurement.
{"formula": "C13H17BrO5S", "space_group": "P2_1", "property": "effective masses", "method": {"name": "r²SCAN+rVV10 without spin–orbit coupling or phonons, as the bare bands' conductivity masses, averaged over each edge's carriers at 300 K", "program": "The DFT code and BoltzTraP2 26.3.1"}, "notes": ["A carrier's mass is the harmonic mean over directions.", "The distance to the next band is the least at one k-point, among the states within 0.1 eV of the edge.", "A density-of-states mass gives the effective density of states at 300 K, and can lie under the conductivity mass where a band isn't parabolic.", "Values are capped at 50 mₑ. A heavier mass is only rough, and the interpolation's noise can make it far too light.", "Coordinates of k are in the reciprocal axes of the conventional cell.", "The remaining notes are on the crystal's structure and ground state.", "In a crystal of molecules, the gap in r²SCAN+rVV10 was typically 35 to 45% narrower than by G₀W₀ in our tests."], "structure": {"cell": {"a": 10.219, "b": 6.939, "c": 10.483, "beta": 103.7}, "sites": [["C", "2a", 0.0463, 0, 0.0738], ["C", "2a", 0.0926, 0.9884, 0.209], ["C", "2a", 0.1263, 0.2799, 0.5345], ["C", "2a", 0.1279, 0.93, 0.9952], ["C", "2a", 0.2174, 0.9064, 0.2636], ["C", "2a", 0.2518, 0.8435, 0.0478], ["C", "2a", 0.2593, 0.3766, 0.596], ["C", "2a", 0.2693, 0.5736, 0.5369], ["C", "2a", 0.2958, 0.8321, 0.1834], ["C", "2a", 0.2801, 0.2053, 0.8194], ["C", "2a", 0.2944, 0.3899, 0.7454], ["C", "2a", 0.3704, 0.3416, 0.1717], ["C", "2a", 0.3623, 0.223, 0.9607], ["H", "2a", 0.0304, 0.0434, 0.2712], ["H", "2a", 0.0514, 0.5605, 0.971], ["H", "2a", 0.0453, 0.357, 0.565], ["H", "2a", 0.1076, 0.2874, 0.428], ["H", "2a", 0.1235, 0.13, 0.5647], ["H", "2a", 0.1901, 0.6651, 0.5588], ["H", "2a", 0.2542, 0.9004, 0.3693], ["H", "2a", 0.2286, 0.499, 0.7731], ["H", "2a", 0.2541, 0.5639, 0.4307], ["H", "2a", 0.2984, 0.4048, 0.2207], ["H", "2a", 0.3131, 0.7873, -0.015], ["H", "2a", 0.3179, 0.0807, 0.7755], ["H", "2a", 0.366, 0.6422, 0.5789], ["H", "2a", 0.3919, 0.7656, 0.2266], ["H", "2a", 0.4046, 0.202, 0.2141], ["H", "2a", 0.3972, 0.4443, 0.7796], ["H", "2a", 0.4558, 0.4368, 0.1748], ["O", "2a", 0.0632, 0.4944, 0.2155], ["O", "2a", 0.1376, 0.1808, 0.8111], ["O", "2a", 0.1472, 0.8349, 0.7595], ["O", "2a", 0.2972, 0.3167, 0.0366], ["O", "2a", 0.4765, 0.1626, -0.0055], ["S", "2a", 0.0795, 0.9698, 0.826], ["Br", "2a", 0.4035, 0.2103, 0.5462]], "relaxed_in": "r²SCAN+rVV10", "starting_structure": "a measured one from the Crystallography Open Database"}, "values": {"electron_mass_mₑ": 8.8, "electron_masses_by_direction_mₑ": {"along b": 3.4, "at 19° from c": 33, "at 19° from the normal to the bc plane": "over 50"}, "electron_density_of_states_mass_mₑ": 6.4, "effective_density_of_conduction_states_at_300_K_per_cm3": 4e+20, "conduction_bottom_at": "zone-boundary point k = (0.5, 0, 0)", "distance_to_the_next_conduction_band_eV": 0.25, "hole_mass_mₑ": 11, "hole_masses_by_direction_mₑ": {"along b": 4.3, "at 15° from the normal to the bc plane": 28, "at 15° from c": "over 50"}, "hole_density_of_states_mass_mₑ": 7.8, "effective_density_of_valence_states_at_300_K_per_cm3": 5.5e+20, "valence_top_at": "zone-boundary point k = (0.5, 0, 0)", "distance_to_the_next_valence_band_eV": 0.06}, "ground_state": {"method": "r²SCAN+rVV10", "program": "dft", "energy_above_hull_meV_per_atom": 203, "magnetic_order": "none"}, "notes_on_the_results": {"notes": ["Electrons, whose edge lies at the zone-boundary point k = (0.5, 0, 0): 3.42 mₑ along b, 32.9 at 19° from c and 52 at 19° from the normal to the bc plane, with a harmonic mean of 8.77. Their density-of-states mass, with all bands and valleys, is 6.36 mₑ. At the edge's own wavevector, the next band lies 0.47 eV higher. Among the states within 0.1 eV of the edge, that vertical distance falls to about 0.25 eV.", "Holes, whose edge lies at the zone-boundary point k = (0.5, 0, 0): 4.31 mₑ along b, 27.8 at 15° from the normal to the bc plane and 90 at 15° from c, with a harmonic mean of 10.7. Their density-of-states mass, with all bands and valleys, is 7.81 mₑ. At the edge's own wavevector, the next band lies 0.18 eV lower. Among the states within 0.1 eV of the edge, that vertical distance falls to about 0.06 eV."], "on_the_method": {"known_error": "We have no test on crystals of molecules or on bands as narrow as its electrons' and holes', whose masses depend strongly on the functional, and whose real carriers often hop as small polarons."}}, "run_times": {"this_property": ["r²SCAN+rVV10 single point with band energies, 5 runs (74 atoms, 18 k-points): from 19 s (bands at 28 k-points) to 3.9 min (bands at 320 k-points) on 16 vCPUs, summing to 11 min.", "BoltzTraP2, band interpolation and Boltzmann transport (74 atoms, 10 bands, 318 irreducible k-points): 4 s on 4 vCPUs (AMD EPYC).", "Together these used 3.0 vCPU-hours."]}}